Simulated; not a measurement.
{"formula": "CaBi2O4", "space_group": "C2/m", "property": "point defect", "of": {"defect": "F on O's site", "site": ["O", "4i", 0.368, 0, 0.0434]}, "method": {"name": "HSE06 supercell at one k-point, with the atoms held where r²SCAN left them after a search in PBEsol, and corrected for its size", "program": "VASP 6.6.1, with our DFT code for the band gap and the permittivities, and pydefect 0.10.1 for the correction"}, "notes": ["Charges from +1 to −1 were calculated, in a supercell of 56 atoms whose images lie 9.7 Å apart. There, at one mean-value k-point, away from Γ, VASP relaxed twelve defect structures with PBEsol, and then, with r²SCAN, the best at each charge that the defect held. A relaxation stops, often at its first step in the second functional, once it is predicted to gain under 4 meV more in the first or 8 meV in the second, and that gain is counted. One that runs out of steps may have up to 50 meV left. The size correction (after Kumagai and Oba) uses a static permittivity of 7 to 43 by axis. Of two sites it is on the one that is lowest at a charge of +1, by 0.09 eV in PBEsol. Its other charges were started only there, and on another site its levels may differ.", "Only the nearest neighbours are listed, so longer bonds may be left out.", "A shallow level's depth isn't the hybrid's own, since the model takes its mass and permittivity from the study in r²SCAN. In such a compound of Bi, HSE06's gap may be too wide as well as too narrow, and the levels' depths err with it."], "values": {"host_band_gap_eV": 2.91, "stable_charges": [1, 0], "further_charges_may_be_stable": true, "transition_levels": [{"charges": "+1/0", "above_valence_band_eV": 2.9, "below_conduction_band_eV": 0.02, "kind": "shallow donor"}]}, "structure": {"cell": {"a": 11.241, "b": 3.519, "c": 6.653, "beta": 112.82}, "sites": [["Ca", "2a", 0, 0, 0], ["Bi", "4i", 0.2131, 0, 0.7294], ["O", "4i", 0.1831, 0, 0.3236], ["O", "4i", 0.368, 0, 0.0434]], "relaxed_in": "r²SCAN", "starting_structure": "a calculated one from the Alexandria database"}, "ground_state": {"method": "r²SCAN", "program": "our DFT code", "energy_above_hull_meV_per_atom": 27, "magnetic_order": "none"}, "notes_on_the_results": {"notes": ["VASP then ran HSE06 on four of the defect's structures and on the perfect cell, with the atoms held. Those are the states that were stable in r²SCAN or might become so, and the hybrid hasn't tested any other charge. The valence-band top is the perfect cell's highest level, moved by r²SCAN's step from its k-point to the true top, and the gap of 2.9 eV is HSE06's by our DFT code. These values leave out spin–orbit coupling, which narrows the ground state's gap by 0.07 eV.", "As the Fermi level rises through the gap, the defect's charge goes from +1 to 0. (+1/0) is shallow: no deeper state of its electron was found, and a hydrogen-like model with a calculated band mass of 0.5 free-electron masses binds it by roughly 0.016 eV. No negative state was found to be stable in the gap (but no starting structure put a second electron into the first one's distortion).", "Counting from the valence-band top, the study from r²SCAN's energies, in the same gap, has (+1/0) at 2.72 eV. That study's energy at a charge of 0 isn't plain r²SCAN's, whose self-interaction tends to spread a carrier. The trapped electron's energy is taken from its orbital, as calculated in the same structure without that carrier. Not all of that study's levels are settled.", "At a charge of +1, it has 2 Ca at 2.38 Å, 3 Bi at 2.48 to 2.86 Å and 2 O at 2.81 Å, where O had 3 Bi at 2.14 to 2.70 Å, 2 Ca at 2.39 Å and 2 O at 2.88 Å.", "At a charge of −1 the extra electrons spread widely from each of the search's usual starting structures that settled in PBEsol, whose conduction band lies too low. So four distorted starting structures were relaxed again at a k-point where that band lies 0.56 eV higher. The lowest structure that kept those electrons localised was relaxed in r²SCAN at the usual k-point, and kept them there too.", "The remaining notes are on the crystal's structure and ground state.", "The crystal lies 27 meV per atom above another structure of this formula, one from the Materials Project in space group C2/c.", "Without spin–orbit coupling, a wide gap in r²SCAN of an oxide of Bi is typically within about 10% of the measured edge of absorption."], "on_the_method": {"known_error": "Twenty donors' levels were 0.13 eV from measured ones on average, but the eight deeper than 0.1 eV were 0.3 off and the worst 1.2."}}, "run_times": {"this_property": ["Our DFT code, r²SCAN single point (7 atoms, 80 k-points): 6 s on 4 vCPUs (AMD EPYC).", "Our DFT code, HSE06 single point with band energies (7 atoms, 80 k-points, bands at 2 k-points): 36 s on 16 vCPUs (AMD EPYC).", "Our DFT code, r²SCAN single point with band energies (7 atoms, 225 k-points, bands at 4 k-points): 9 s on 4 vCPUs (AMD EPYC).", "Our DFT code, r²SCAN DFPT Γ-point phonons, permittivity and Born charges with their ground state (7 atoms, 120 k-points, further k-points of its own for the field's response): 20 s on 16 vCPUs (AMD EPYC).", "pydefect, finite-size charge corrections, 17 runs: 2 to 4 s each on 4 vCPUs, summing to 41 s.", "Its runs, timed or not, include those on the perfect crystal, and the semilocal search for the defect's structures."]}}